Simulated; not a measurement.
{"fragment": "AlH(Me-amd)", "formula": "AlC4H10N2", "abbreviations": {"Me-amd": "N,N'-dimethylacetamidinate, C4H9N2"}, "face": "CoAl(110)", "about": "Part of a network of reactions for the thermal atomic layer deposition of CoAl on itself. The slab was cut from the crystal at rev-vdW-DF2's lattice (a = 2.839 Å), and is 6.2 Å thick, with its lowest 50% of atoms held and Al and Co outermost. It's the face that NiAl and RhAl have lowest in rev-vdW-DF2, and its surface energy is 5% above that of CoAl's own lowest, (210), at the middle of the film's range of chemical potentials. In rev-vdW-DF2's tests of this slab with Cl, CO and an adatom, a finer k-mesh than the energies' moved an energy of adsorption by up to 0.02 eV (0.8%), a wider cell (where the site was the same) by 0.006 eV (0.3%), and more held layers by 0.04 eV (1.9%), where the percentages are of those energies' mean size. The clean slab has no moment in rev-vdW-DF2, but r²SCAN+rVV10 has a magnetic state that is 41 meV an atom lower, which isn't used.", "method": "Plane-wave PAW DFT. rev-vdW-DF2 made the structures and vibrations, from starts that learned potentials proposed, and r²SCAN+rVV10, optB88-vdW and RPBE are single points on those structures. optB88-vdW is close kin to rev-vdW-DF2, so their agreement shows little, and RPBE has no dispersion, so it binds large fragments too weakly. A star marks what is adsorbed. Each fragment is alone in its cell on a clean face, where a film that grows is crowded and rough. Energies are electronic, with no zero-point energy unless they say so. The slab is Al32Co32, with its lowest 32 atoms held, in a cell of 0.91 nm² by 25 Å, with a dipole correction. Its k-mesh is 2×2 shifted for structures and 3×3 shifted for energies, which are extrapolated from a Gaussian smearing of 0.2 eV. Each energy had a search for lower electronic states. rev-vdW-DF2's also tested for a magnet, and the other methods have spin only where it found one. Free molecules and solids were relaxed in rev-vdW-DF2 too, in cells and meshes of their own, and each method has one cutoff for them and the slab. Atoms count as bonded within 1.22 times the sum of their covalent radii plus 0.1 Å, and hollows of different stacking aren't told apart. Wavenumbers are with the slab held still, so by the reduced mass the stretch of a bond to one of its atoms is too low, by up to about half where that atom is much the lighter.", "search": "The learned potential PET-MAD relaxed 112 starts, which were made by docking it at random sites. It then tried 96 changes to the lowest. Another learned potential relaxed 144 more starts. DFT relaxed 3 of the proposed structures.", "known_errors": ["Against 9 binding energies of H, O and small molecules on Ru, Rh and Ir, derived from measurements, the mean absolute error was 0.33 eV (29% of the mean size) in rev-vdW-DF2, 0.49 (43%) in r²SCAN+rVV10, 0.33 (29%) in optB88-vdW and 0.29 (25%) in RPBE. In rev-vdW-DF2, all of them were too strong. RPBE's error is mostly that of NH₃ and two alkanes, which it binds too weakly or not at all. In rev-vdW-DF2, 7 differences between them of over 0.2 eV (0.61 on average) were 25% off, and 100% had the right sign. So rev-vdW-DF2 missed our pass mark (0.2 eV and 25%, with differences under 50% off and 85% right in sign). Trends between faces are barely tested. No measured case had a halogen, a precursor or a large ligand, or was on Mo or a compound.", "In all 26 whole reactions that were checked against tabulated enthalpies (of metal halides, carbonyls and RuO₄), all four methods put the way from the gaseous precursor to the film too far uphill, by a mean 1.6 to 1.9 eV a molecule (47% to 57% of the mean size). Their spread doesn't show this error, and how it's shared among the steps is unknown.", "A random 75 early fragments were searched again, about three times as hard and from another seed. In rev-vdW-DF2 that found a state over 0.1 eV lower (3% of a mean formation energy) in 6 of them, by at most 0.8 eV. The larger ones among them had had about 50 to 65 starts on PET-MAD, where later ones have 112."], "first_starts_that_became_something_else_on_PET-MAD": {"Al(Me-amd)* + H*": 27, "Al* + Me-amd* + H*": 2}, "formation_energy_eV": {"reaction": "Al(solid) + 4 CH4(g) + 2 NH3(g) → AlH(Me-amd)* + 6 H2(g)", "rev-vdW-DF2": 1.02, "r²SCAN+rVV10": 1.28, "optB88-vdW": 0.84, "RPBE": 2.67, "range": "1.83 eV, 126% of their mean size (0.44 eV without RPBE)", "signs": "agree"}, "in_rev-vdW-DF2": {"bonded": "Al to 2 Al and 2 Co; H to 1 Co", "bonds_to_the_slab_Å": {"Al1–Co(s)": [2.36, 2.41], "Al1–Al(s)": [2.82, 2.83], "H17–Co(s)": [1.54]}, "own_bonds_Å": {"Al1–N6": 1.94, "C2–N6": 1.45, "Al1–C7": 2.35, "N6–C7": 1.34, "C7–C8": 1.5, "Al1–N12": 1.93, "C7–N12": 1.34, "N12–C13": 1.44, "Al1–H17": 1.95}, "bader_charge_e": 0.75, "bader_charges_e": {"Al1": 2.02, "C2": 0.37, "N6": -1.36, "C7": 0.98, "C8": 0.02, "N12": -1.36, "C13": 0.37}, "work_function_eV": {"clean": 5.0, "with_it": 3.35}, "d_band_centre_of_the_bonded_atoms_when_clean_eV": -0.72, "largest_move_of_a_slab_atom_Å": 0.14, "wavenumbers_cm-1": "30 35 44 57 75 85 112 116 133 151 194 227 257 276 287 331 506 558 578 587 703 798 936 1010 1064 1086 1105 1127 1140 1254 1347 1385 1404 1421 1424 1439 1442 1444 1447 1495 1515 1739 2888 2893 2931 2941 2954 2996 2999 3007 3057", "structure_Å": "Al1 0.00 0.00 1.81; C2 -2.12 1.24 3.89; H3 -2.83 0.56 4.39; H4 -2.64 1.69 3.03; H5 -1.87 2.06 4.59; N6 -0.94 0.56 3.41; C7 -0.08 -0.13 4.16; C8 -0.16 -0.31 5.64; H9 0.78 -0.01 6.11; H10 -0.32 -1.37 5.88; H11 -0.98 0.28 6.08; N12 0.87 -0.68 3.40; C13 1.94 -1.52 3.89; H14 1.56 -2.42 4.40; H15 2.60 -0.98 4.59; H16 2.55 -1.85 3.04; H17 1.09 1.57 1.43; Al(s) 1.74 -1.13 -0.10; Al(s) -1.65 1.27 -0.10; Co(s) -0.75 -1.06 -0.16; Co(s) 0.88 1.25 -0.06"}, "run_times": ["a search for a fragment's poses with the learned potential PET-MAD (81 atoms): 571 s on 16 vCPUs (Intel Xeon).", "relaxations with a learned potential, and not DFT (81 atoms): 21 s on one shared H100.", "rev-vdW-DF2 relaxation of a slab, 4 runs (64 to 81 atoms): 17 to 523 s each on 16 vCPUs (AMD EPYC, Intel Xeon).", "rev-vdW-DF2 single point on a slab, with a search for lower electronic states, 3 runs (64 to 81 atoms): 11 to 334 s each on 16 vCPUs (AMD EPYC).", "r²SCAN+rVV10 single point on a slab, with a search for lower electronic states, 2 runs (64 to 81 atoms): 66 to 102 s each on 16 vCPUs (AMD EPYC).", "optB88-vdW single point on a slab, with a search for lower electronic states, 2 runs (64 to 81 atoms): 23 to 27 s each on 16 vCPUs (AMD EPYC).", "RPBE single point on a slab, with a search for lower electronic states, 2 runs (64 to 81 atoms): 18 to 43 s each on 16 vCPUs (AMD EPYC, Intel Xeon).", "rev-vdW-DF2 force constants of an adsorbate by finite differences in the DFT code, 3 runs (81 atoms): 295 to 1,106 s each on 16 vCPUs (AMD EPYC, Intel Xeon)."]}